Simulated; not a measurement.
{"material": "amorphous SiO₂/largely crystalline HfO₂ with an oxide layer of 50% Be and 50% Cs", "family": "dipole layers between amorphous silica and largely crystalline hafnia", "design": {"dopant": "Cs", "codopant": "Be", "share": 50}, "added_cations_1e14_per_cm2": {"Be": 3.63, "Cs": 3.63}, "method": "Learned potentials made this structure. NEP89 quenched the two films, and PET-MAD relaxed them, and then, with every mass set to 25 u, melted the middle of the stack at 5000 K, held it at 3200 K for 4.5 ps, cooled it to 1400 K in 9 ps and then to 100 K, and relaxed it. r²SCAN at 500 eV (PAW, Γ point, dipole correction) then relaxed it for up to 12 steps, towards 0.12 eV/Å. Atoms tagged 0 stayed where the potentials put them, and those tagged 2 moved as one body. The undoped stacks' and crystalline oxides' values were calculated beforehand in the DFT code, with the same PAW files. A threshold shift is the vacuum step of a blank, which is the same stack with a layer of HfO₂, less this stack's.", "check_against_measurements": "This method missed its check: for six elements, differences between mean shifts were 0.32 V off, where 0.25 was allowed and predicting no change gives 0.44. That supports a large change's direction, and not its size. The other quantities are unchecked. No measured shift was compared for Be. No measured shift was compared for Cs.", "limits": "There is no silicon channel, gate metal or fixed charge, and the layer was put at the interface by hand. The potentials have no explicit long-range electrostatics. PET-MAD's energies favour large dipoles more than r²SCAN's do, so it probably exaggerates differences between layers. The slab's free faces can set its gap. The melt's height is fixed by an assumed volume for each oxide, which the added thickness mostly repeats.", "note": "This is one small glass. Its step scatters from glass to glass by 0.6 to 1.2 V, depending on the layer, so only the mean of many is a prediction. A state's shares are as the DFT code divides it among the atoms, and another division would give other shares.", "zero_of_the_shifts": "The blank only adds HfO₂ to HfO₂, which should shift nothing, yet its vacuum step lies 0.26 ± 0.05 V from that of the stack with no layer, for an unknown cause. So the zero of these shifts is unsure by about that much, and those from the blank were mostly more negative than the measured ones.", "threshold_shift_of_all_cells_V": {"mean": -1.373, "standard_error": 0.101, "cells": 124, "mean_from_the_stack_with_no_layer": -1.105}, "r2SCAN": {"vacuum_step_hafnia_less_silica_eV": -0.026, "slab_gap_eV": 3.458, "highest_filled_state_shares": {"O": 0.95, "Si": 0.0, "Hf": 0.05, "Cs": 0.0, "Be": 0.0}, "lowest_empty_state_shares": {"O": 0.65, "Si": 0.26, "Hf": 0.02, "Cs": 0.05, "Be": 0.02}, "threshold_shift_V": -1.567, "largest_force_left_eV_per_angstrom": 0.692, "dopants": {"Be": {"effective_coordination_number": 3.17, "oxygen_bond_angstrom": 1.564, "share_of_its_oxygens_on_Si": 0.09, "share_of_its_oxygens_on_Hf": 1.0}, "Cs": {"effective_coordination_number": 6.34, "oxygen_bond_angstrom": 3.064, "share_of_its_oxygens_on_Si": 0.35, "share_of_its_oxygens_on_Hf": 0.7}}, "Si_O_Si_bridges": 48, "oxygens_on_one_Si": 1, "O_O_bonds": 0}, "structure_from_the_learned_potentials": {"cell_angstrom": [10.5, 10.5, 29.0], "elements": "O O O Si O Si O Si O O O Si Si O Si O Si O O Si O O O Si Si O O O Si Si O Si O Si O Si O Si O Si O O Si O Si O O O O Si O O O O O O O O O O Si O Si O Si O O O O O Si O O O O O Hf O Hf Hf Hf Hf O O O O Hf O O Hf O O Hf O O Hf O O Hf O O O Hf O O O O Hf O Hf Hf O O O Hf O Hf O Hf O Hf O O Hf O O O O O O O O O O Hf Hf O Hf O Hf O O Hf O Cs Be Be Cs Be O Cs O O Cs O Be O O", "tags": "00010110010111000001011011011100011010101001101101001010110000110101000111112111221121212222221222112111212122122211121211122221211211212212211211111111111111", "positions_angstrom": [[5.747, 2.725, 7.614], [1.735, 3.892, 5.645], [0.318, 4.396, 7.791], [6.284, 3.044, 9.075], [6.294, 5.914, 7.474], [4.782, 3.702, 11.558], [1.432, 3.864, 10.049], [0.259, 4.372, 6.164], [9.318, 0.576, 5.383], [8.224, 5.503, 12.174], [5.131, 6.697, 5.378], [9.83, 8.759, 11.246], [0.636, 5.023, 9.224], [0.682, 2.182, 12.002], [8.843, 1.992, 6.043], [10.344, 5.91, 5.761], [7.461, 5.685, 8.576], [9.013, 8.357, 6.023], [1.593, 8.544, 7.747], [6.727, 8.951, 11.047], [6.5, 4.325, 5.423], [5.686, 8.947, 9.795], [10.154, 10.155, 12.082], [5.953, 2.95, 6.024], [1.63, 7.979, 9.237], [6.457, 7.658, 12.038], [3.918, 0.04, 8.61], [9.834, 5.428, 10.136], [9.793, 5.755, 11.744], [4.297, 8.962, 8.948], [9.634, 3.344, 5.554], [9.035, 6.769, 6.225], [1.346, 0.962, 8.416], [1.478, 3.615, 11.646], [5.695, 2.439, 12.177], [6.416, 5.857, 5.844], [0.451, 8.688, 10.082], [2.049, 9.017, 6.265], [6.83, 1.754, 9.91], [10.226, 0.905, 8.446], [6.995, 6.324, 9.989], [4.352, 7.884, 7.716], [3.193, 3.701, 6.373], [1.542, 6.369, 9.193], [6.802, 6.098, 11.597], [0.735, 9.336, 5.407], [3.067, 8.417, 9.906], [6.99, 6.182, 15.267], [9.304, 1.963, 7.612], [6.862, 1.46, 11.505], [8.743, 6.346, 7.798], [9.842, 10.011, 7.72], [0.531, 4.804, 12.326], [4.4, 3.028, 5.46], [8.315, 8.899, 10.657], [3.531, 5.275, 6.854], [5.008, 3.612, 9.949], [3.15, 3.609, 11.99], [7.236, 1.981, 5.708], [2.794, 10.474, 6.372], [9.833, 9.723, 6.12], [7.792, 6.409, 5.27], [9.905, 1.207, 11.565], [8.405, 1.708, 12.071], [3.943, 6.858, 6.48], [9.793, 1.107, 9.975], [7.516, 4.09, 8.893], [10.034, 7.352, 12.05], [2.828, 7.73, 5.667], [3.059, 2.506, 7.495], [2.815, 0.906, 7.725], [6.479, 10.394, 11.81], [2.159, 5.53, 19.721], [2.259, 0.313, 19.309], [9.671, 3.725, 16.29], [0.435, 5.114, 17.982], [0.465, 5.605, 23.3], [5.813, 8.036, 20.067], [9.156, 3.946, 18.359], [0.572, 1.275, 19.687], [2.216, 8.27, 22.195], [7.464, 5.606, 23.3], [9.43, 0.204, 19.9], [9.115, 8.686, 15.334], [7.465, 6.858, 21.716], [4.111, 7.999, 18.024], [9.214, 8.269, 22.198], [5.732, 2.679, 20.085], [7.462, 4.134, 21.912], [5.711, 3.018, 22.202], [0.463, 9.384, 21.912], [9.212, 4.458, 23.727], [7.465, 0.353, 23.306], [7.462, 1.607, 21.724], [1.805, 8.876, 14.992], [0.464, 0.352, 23.306], [5.718, 9.706, 23.727], [2.214, 4.456, 23.73], [2.287, 4.052, 18.315], [2.139, 2.818, 20.061], [7.467, 9.387, 21.909], [5.978, 9.254, 16.159], [7.458, 6.525, 19.57], [7.496, 2.548, 18.124], [5.709, 1.65, 23.678], [1.697, 3.706, 16.314], [2.212, 6.898, 23.668], [0.51, 6.784, 19.487], [5.714, 6.901, 23.67], [3.963, 5.606, 23.298], [5.63, 3.923, 18.278], [3.96, 4.132, 21.91], [9.212, 9.704, 23.73], [9.215, 1.648, 23.678], [0.401, 7.958, 15.89], [9.118, 8.057, 20.02], [5.782, 9.05, 18.249], [2.211, 1.646, 23.681], [7.419, 7.941, 15.913], [5.711, 4.46, 23.724], [3.862, 1.432, 19.68], [5.723, 5.485, 19.682], [5.405, 0.322, 19.11], [2.212, 3.015, 22.205], [0.464, 6.857, 21.715], [3.964, 6.858, 21.715], [2.216, 9.704, 23.725], [3.912, 5.187, 17.995], [9.216, 6.899, 23.672], [7.29, 7.62, 17.854], [2.196, 7.942, 20.138], [0.464, 1.606, 21.723], [5.879, 3.94, 16.299], [0.54, 6.11, 15.396], [9.212, 3.018, 22.204], [3.864, 6.73, 19.531], [3.961, 1.607, 21.723], [5.717, 8.27, 22.196], [9.2, 5.51, 19.734], [3.966, 0.353, 23.305], [3.968, 9.386, 21.911], [9.216, 2.739, 20.059], [7.495, 1.277, 19.602], [0.464, 4.132, 21.913], [3.728, 6.011, 15.183], [8.855, 9.41, 19.324], [0.427, 2.902, 16.602], [7.553, 1.542, 15.454], [6.916, 5.036, 16.267], [5.536, 5.109, 11.997], [2.863, 9.81, 12.669], [7.51, 5.083, 17.826], [0.343, 2.244, 17.97], [3.156, 0.282, 16.381], [7.674, 10.024, 18.526], [0.41, 4.892, 16.284], [3.911, 2.648, 18.109], [0.444, 7.941, 17.871]]}, "structure_after_r2SCAN": {"cell_angstrom": [10.5, 10.5, 29.0], "elements": "O O O Si O Si O Si O O O Si Si O Si O Si O O Si O O O Si Si O O O Si Si O Si O Si O Si O Si O Si O O Si O Si O O O O Si O O O O O O O O O O Si O Si O Si O O O O O Si O O O O O Hf O Hf Hf Hf Hf O O O O Hf O O Hf O O Hf O O Hf O O Hf O O O Hf O O O O Hf O Hf Hf O O O Hf O Hf O Hf O Hf O O Hf O O O O O O O O O O Hf Hf O Hf O Hf O O Hf O Cs Be Be Cs Be O Cs O O Cs O Be O O", "tags": "00010110010111000001011011011100011010101001101101001010110000110101000111112111221121212222221222112111212122122211121211122221211211212212211211111111111111", "positions_angstrom": [[5.747, 2.725, 7.614], [1.735, 3.892, 5.645], [0.318, 4.396, 7.791], [6.317, 3.013, 9.06], [6.294, 5.914, 7.474], [4.785, 3.587, 11.491], [1.454, 3.745, 9.96], [0.259, 4.372, 6.164], [9.318, 0.576, 5.383], [8.134, 5.305, 12.083], [5.131, 6.697, 5.378], [9.798, 8.677, 11.194], [0.593, 4.969, 9.292], [0.723, 2.031, 11.918], [8.843, 1.992, 6.043], [10.344, 5.91, 5.761], [7.461, 5.685, 8.576], [9.013, 8.357, 6.023], [1.593, 8.544, 7.747], [6.76, 8.896, 10.965], [6.5, 4.325, 5.423], [5.661, 8.914, 9.774], [10.072, 10.072, 12.031], [5.953, 2.95, 6.024], [1.612, 7.928, 9.225], [6.457, 7.653, 12.02], [3.918, 0.04, 8.61], [9.891, 5.355, 10.323], [9.794, 5.612, 12.05], [4.274, 8.951, 8.946], [9.634, 3.344, 5.554], [9.035, 6.769, 6.225], [1.346, 0.962, 8.416], [1.533, 3.449, 11.553], [5.757, 2.363, 12.084], [6.416, 5.857, 5.844], [0.433, 8.632, 10.049], [2.049, 9.017, 6.265], [6.912, 1.709, 9.818], [10.226, 0.905, 8.446], [6.963, 6.311, 9.993], [4.352, 7.884, 7.716], [3.193, 3.701, 6.373], [1.516, 6.323, 9.169], [6.749, 6.009, 11.645], [0.735, 9.336, 5.407], [3.049, 8.383, 9.884], [6.399, 6.005, 14.132], [9.304, 1.963, 7.612], [6.928, 1.416, 11.404], [8.743, 6.346, 7.798], [9.842, 10.011, 7.72], [0.722, 4.661, 12.261], [4.4, 3.028, 5.46], [8.311, 8.83, 10.517], [3.531, 5.275, 6.854], [4.997, 3.475, 9.884], [3.18, 3.409, 11.888], [7.236, 1.981, 5.708], [2.794, 10.474, 6.372], [9.833, 9.723, 6.12], [7.792, 6.409, 5.27], [9.908, 1.124, 11.528], [8.435, 1.677, 12.021], [3.943, 6.858, 6.48], [9.75, 1.052, 9.942], [7.516, 4.09, 8.893], [9.913, 7.3, 12.025], [2.828, 7.73, 5.667], [3.059, 2.506, 7.495], [2.815, 0.906, 7.725], [6.544, 10.35, 11.706], [1.29, 5.384, 18.518], [1.443, 0.161, 18.326], [8.846, 3.44, 15.195], [-0.421, 5.013, 16.715], [-0.344, 5.489, 22.139], [5.048, 7.929, 18.876], [8.324, 3.86, 17.214], [-0.229, 1.158, 18.568], [1.407, 8.153, 21.034], [6.655, 5.489, 22.139], [8.606, 0.099, 18.71], [8.424, 8.523, 14.178], [6.656, 6.742, 20.556], [3.296, 7.846, 16.878], [8.405, 8.152, 21.037], [4.895, 2.544, 18.922], [6.653, 4.018, 20.751], [4.902, 2.902, 21.041], [-0.346, 9.268, 20.752], [8.404, 4.341, 22.566], [6.656, 0.237, 22.145], [6.653, 1.491, 20.564], [1.211, 8.277, 13.909], [-0.345, 0.236, 22.146], [4.91, 9.59, 22.567], [1.405, 4.339, 22.569], [1.433, 3.881, 17.129], [1.336, 2.707, 18.905], [6.658, 9.27, 20.748], [5.145, 9.051, 14.937], [6.64, 6.43, 18.4], [6.668, 2.466, 17.037], [4.9, 1.534, 22.518], [0.854, 3.607, 15.1], [1.403, 6.782, 22.507], [-0.311, 6.68, 18.304], [4.905, 6.784, 22.509], [3.154, 5.489, 22.137], [4.782, 3.804, 17.106], [3.152, 4.016, 20.749], [8.403, 9.588, 22.57], [8.407, 1.532, 22.518], [-0.376, 7.564, 14.597], [8.317, 7.963, 18.822], [4.965, 8.906, 17.063], [1.402, 1.529, 22.52], [6.679, 7.827, 14.716], [4.902, 4.344, 22.563], [3.058, 1.316, 18.525], [4.91, 5.373, 18.504], [4.557, 0.19, 17.879], [1.403, 2.899, 21.044], [-0.345, 6.741, 20.554], [3.155, 6.742, 20.554], [1.408, 9.587, 22.564], [3.068, 5.037, 16.846], [8.407, 6.782, 22.511], [6.5, 7.501, 16.649], [1.365, 7.806, 18.949], [-0.345, 1.489, 20.562], [5.091, 3.833, 15.141], [-0.615, 5.692, 13.893], [8.403, 2.901, 21.043], [3.019, 6.58, 18.376], [3.152, 1.49, 20.562], [4.908, 8.153, 21.035], [8.401, 5.416, 18.582], [3.157, 0.236, 22.145], [3.16, 9.269, 20.751], [8.448, 2.63, 18.876], [6.665, 1.164, 18.468], [-0.345, 4.016, 20.752], [3.063, 5.837, 14.098], [8.012, 9.31, 18.151], [-0.339, 2.705, 15.446], [6.91, 1.108, 14.728], [6.2, 4.855, 15.124], [5.407, 5.06, 11.823], [3.216, 9.741, 12.58], [6.717, 4.975, 16.675], [-0.222, 2.002, 16.771], [1.658, -0.133, 15.582], [6.837, 9.93, 17.346], [-0.471, 4.639, 15.043], [3.07, 2.508, 16.926], [-0.3, 7.676, 16.551]]}, "run_times": ["melt and quench of 2 cells with the learned potential PET-MAD, 64 runs (158 atoms): 2,095 to 4,221 s each on 4 vCPUs (AMD EPYC, Intel Xeon).", "r²SCAN relaxation, 125 runs (158 atoms): 93 to 1,151 s each on 16 vCPUs (AMD EPYC, Intel Xeon).", "HSE06 single point, 4 runs (158 atoms): 336 to 896 s each on 16 vCPUs (AMD EPYC, Intel Xeon)."]}